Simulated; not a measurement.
{"formula": "Cs3BiSb2O6", "space_group": "P-3m1", "property": "refractive index and optical absorption", "method": {"name": "r²SCAN with spin–orbit coupling, by independent particles, with the shift that would give HSE06's gap without the coupling, and without excitons, local fields or phonons", "program": "dft", "known_error": "In our tests it missed 15 measured gaps of compounds of Tl, Pb or Bi by 0.4 eV on average, mostly too low, and eight refractive indices were 4% too high."}, "notes": ["Each transition is smeared by 0.1 eV, which limits how well an onset is placed.", "Local fields, which are strong in a molecule or a molecular ion, would lower the index most along its bonds, and can halve the birefringence.", "The remaining notes are on the crystal's structure and ground state.", "The gap in r²SCAN is typically 20 to 30% too narrow, by our tests.", "With spin–orbit coupling a gap in r²SCAN is usually too narrow, so it needn't be nearer the real one than the gap without."], "caution": "Some of these results are doubtful; see the notes after them.", "structure": {"cell": {"a": 6.339, "c": 7.925}, "sites": [["Cs", "1a", 0, 0, 0], ["Cs", "2d", "1/3", "2/3", 0.3316], ["Bi", "1b", 0, 0, 0.5], ["Sb", "2d", "1/3", "2/3", 0.7874], ["O", "6i", 0.1752, 0.8248, 0.6763]], "relaxed_in": "r²SCAN", "starting_structure": "a guess, made by putting other elements into another crystal's structure, and relaxing or resizing it with learned potentials"}, "values": {"refractive_index_at_long_wavelengths": 2.12, "electronic_permittivity": 4.48, "refractive_index_at_589_nm": 2.28, "refractive_index_at_589_nm_by_polarisation": {"across c": 2.33, "along c": 2.17}, "birefringence_at_long_wavelengths": 0.118, "birefringence_at_589_nm": 0.164, "abbe_number": null, "onset_of_direct_absorption_at_1_per_μm_eV": 1.75, "onset_above_band_gap_eV": 0.07, "onset_of_direct_absorption_at_10_per_μm_eV": 3.06, "direct_absorption_at_589_nm_per_μm": 2.5, "efficiency_of_an_ideal_solar_cell_0.5_μm_thick_by_direct_absorption_percent": 25.6}, "ground_state": {"method": "r²SCAN", "program": "dft", "energy_above_hull_meV_per_atom": 11, "magnetic_order": "none"}, "notes_on_the_results": {"notes": ["Every transition is moved up by 0.50 eV, which without the coupling would make the least direct gap 2.30 eV, as in HSE06. The coupling narrows r²SCAN's least direct gap by 0.63 eV, to 1.17 eV, which the shift makes 1.67 eV. It narrows r²SCAN's band gap by 0.63 eV, and the same change turns the 2.30 eV in HSE06 into 1.67 eV.", "Some polarisation reaches 1 per μm at 1.72 eV, and at 1.99 eV all of them do, a spread of 0.27 eV. By axis, it is first reached at 1.72 eV across c and 1.99 eV along c.", "Up to 9 eV, the mean ε₂, smoothed by 0.1 eV, has peaks of 3.9 at 4.0 eV, 4.1 at 4.7 eV and 3.1 at 6.7 eV.", "Light of 589 nm lies above the direct gap, so the index there is the real part of a complex one, which we haven't tested and which can change fast with the wavelength. The mean index rises by 0.0889 from 656 to 486 nm, for an Abbe number of 14.4, which doesn't count, since the crystal absorbs at or near those wavelengths.", "Sunlight (AM1.5G) offers 23.2 mA/cm² above the band gap of 1.67 eV, of which a film 500 nm thick on a mirror, with no reflection at its front, absorbs 20.3. With only the radiative loss of a perfect absorber with that gap, a film's efficiency would be 25.6%.", "Without the coupling, by the same functional and shift, absorption would reach 1 per μm at 2.33 eV, which is 0.03 eV above its band gap of 2.30 eV; the spread between polarisations would be 0.43 eV; the index at 589 nm would be 2.23; a film's efficiency would be 15.2%."]}, "run_times": {"this_property": ["r²SCAN single point (12 atoms, 36 k-points): 4 s on 4 vCPUs (AMD EPYC).", "HSE06 single point with band energies (12 atoms, 36 k-points, bands at 1 k-point): 18 s on 16 vCPUs (Intel Xeon).", "r²SCAN+SOC single point with band energies (12 atoms, 36 k-points, with a search for the band edges over many further k-points): 15 s on 16 vCPUs (Intel Xeon).", "r²SCAN+SOC single point with independent-particle optics (12 atoms, 72 k-points, 4,608-point k-mesh for the optics, 212 bands): 12 min on 16 vCPUs (Intel Xeon).", "r²SCAN single point with independent-particle optics (12 atoms, 72 k-points, 4,608-point k-mesh for the optics, 106 bands): 59 s on 16 vCPUs (Intel Xeon).", "r²SCAN single point with independent-particle optics (12 atoms, 72 k-points, 106 bands, k·p interpolation between the k-points): 39 s on 4 vCPUs (Intel Xeon).", "Together these used 3.7 vCPU-hours."]}}